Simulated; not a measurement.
{"formula": "AgCuS", "space_group": "Cmcm", "property": "band gap under pressure", "method": {"name": "r²SCAN, from cells of slightly less and more volume with the shape and atoms relaxed, at 0 K", "program": "dft", "known_error": "In our tests of r²SCAN on nine mostly stiff crystals without moments, the gap's dE/d ln V was on average 1.0 eV from the measured one and its dE/dP 7 meV per GPa, though a soft crystal's error per GPa can be many times that."}, "notes": ["The remaining notes are on the crystal's structure and ground state.", "r²SCAN puts Cu's and Ag's filled d levels too high, so such a compound's gap is typically 0.6 to 1.1 eV too narrow, and can close."], "structure": {"cell": {"a": 3.93, "b": 6.766, "c": 8.273}, "sites": [["Ag", "4a", 0, 0, 0], ["Cu", "4c", 0, 0.4709, 0.25], ["S", "4c", 0, 0.8071, 0.25]], "relaxed_in": "r²SCAN", "starting_structure": "a measured one from the Crystallography Open Database"}, "values": {"gap_slope_with_pressure_meV_per_GPa": 47.6, "gap_slope_with_log_volume_eV": -2.12, "least_direct_gap_slope_with_log_volume_eV": -2.13, "hydrostatic_bulk_modulus_GPa": 44.5}, "ground_state": {"method": "r²SCAN", "program": "dft", "energy_above_hull_meV_per_atom": 17, "band_gap_eV": 0.4, "magnetic_order": "none"}, "notes_on_the_results": {"notes": ["With 2% less and more volume (steps of 0.02 in ln V), and the shape and atoms relaxed, the pressure changes by +0.92 and −0.86 GPa, which is a bulk modulus of 44.5 GPa. Each 1% of volume changes a by 0.07%, b by 0.23% and c by 0.69%.", "The r²SCAN gap changes by +43 meV when squeezed and by −42 meV when stretched, so dE/d ln V is −2.12 eV and dE/dP is 47.6 meV per GPa.", "The least direct gap changes by +43 meV when squeezed and by −42 meV when stretched, so its dE/d ln V is −2.13 eV and its dE/dP is 47.9 meV per GPa."]}, "run_times": {"this_property": ["r²SCAN relaxation in a fixed cell, 5 runs (6 atoms, 384 k-points): from 11 s (1 step) to 30 s (4 steps) on 4 vCPUs (AMD EPYC), summing to 97 s.", "r²SCAN relaxation in a fixed cell (6 atoms, 384 k-points, 4 steps): 35 s on 16 vCPUs (AMD EPYC).", "r²SCAN single point with band energies, 3 runs (6 atoms, 216 k-points, bands at 59 k-points): 9 to 11 s each on 4 vCPUs (AMD EPYC), summing to 30 s.", "Together these used 18 vCPU-minutes."]}}